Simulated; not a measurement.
{"formula": "Ba3LuRuIrO9", "space_group": "P6_3mc", "property": "refractive index and optical absorption", "method": {"name": "r²SCAN by independent particles, moved to HSE06's gap, without excitons, local fields, phonons or spin–orbit coupling", "program": "dft", "known_error": "We have no test on magnets, and in our tests on 54 other crystals with direct gaps over 1.2 eV, it missed the refractive index measured below the gap by 3% on average."}, "notes": ["Spin–orbit coupling, which is left out, may change the gap and this spectrum.", "r²SCAN puts lutetium's filled 4f level too high, so it may form the valence top here or mix into it, where a real crystal's doesn't.", "The onsets share the error of HSE06's gap. In our one test on a magnet of a 4d or 5d metal HSE06's gap was about 2 eV wider than the measured one, and in 44 magnetic insulators of 3d metals it missed by 0.7 eV on average.", "The remaining notes are on the crystal's structure and ground state.", "The magnetic orders were compared without spin–orbit coupling, which is strong on Ru, and can change which is lowest.", "r²SCAN can choose the wrong magnetic order, or give one to a crystal that really has none."], "caution": "Some of these results are doubtful; see the notes after them.", "structure": {"cell": {"a": 5.856, "c": 14.414}, "sites": [["Ba", "2a", 0, 0, 0], ["Ba", "2b", "1/3", "2/3", 0.1552], ["Ba", "2b", "1/3", "2/3", 0.8394], ["Lu", "2a", 0, 0, 0.2485], ["Ru", "2b", "1/3", "2/3", 0.4123], ["Ir", "2b", "1/3", "2/3", 0.5859], ["O", "6c", 0.1755, 0.8245, 0.3376], ["O", "6c", 0.1749, 0.8251, 0.6655], ["O", "6c", 0.49, 0.51, 0.4977]], "relaxed_in": "r²SCAN", "starting_structure": "a calculated one from the Materials Project"}, "values": {"refractive_index_at_long_wavelengths": 2.69, "electronic_permittivity": 7.26, "refractive_index_at_589_nm": 1.58, "refractive_index_at_589_nm_by_polarisation": {"across c": 1.58, "along c": 1.69}, "birefringence_at_long_wavelengths": 0.666, "birefringence_at_589_nm": 0.284, "abbe_number": null, "onset_of_direct_absorption_at_1_per_μm_eV": 1.46, "onset_above_band_gap_eV": 0.14, "onset_of_direct_absorption_at_10_per_μm_eV": 1.56, "direct_absorption_at_589_nm_per_μm": 12, "efficiency_of_an_ideal_solar_cell_0.5_μm_thick_by_direct_absorption_percent": 29.2}, "ground_state": {"method": "r²SCAN", "program": "dft", "energy_above_hull_meV_per_atom": 2, "magnetic_order": "antiferromagnetic"}, "notes_on_the_results": {"notes": ["Every transition is moved up by 1.10 eV, which makes the least direct gap 1.37 eV, as in HSE06. The band gap in HSE06 is 1.32 eV, and without phonons nothing is absorbed between the two.", "The transition across r²SCAN's least direct gap is forbidden or nearly so: its Kane energy 2|p|²/m is under 0.01 eV. No transition at that point up to 3.0 eV higher has a mean Kane energy of 1 eV.", "The polarisations' onsets lie close together: their spread, from where one reaches 1 per μm to where all do, is 0.06 eV.", "Up to 8 eV, the mean ε₂, smoothed by 0.1 eV, has peaks of 10 at 1.8 eV, 5.5 at 2.9 eV, 2.5 at 4.3 eV and 5.3 at 6.8 eV.", "Light of 589 nm lies above the direct gap, so the index there is the real part of a complex one, which we haven't tested and which can change fast with the wavelength. The mean index rises by 0.5713 from 656 to 486 nm, for an Abbe number of 1.1, which doesn't count, since the crystal absorbs at or near those wavelengths.", "Sunlight (AM1.5G) offers 35.4 mA/cm² above the band gap of 1.32 eV, of which a film 500 nm thick on a mirror, with no reflection at its front, absorbs 30.9. With only the radiative loss of a perfect absorber with that gap, a film's efficiency would be 29.2%. That is as uncertain as the absorption near the edge.", "The shift exceeds the gap that it corrects, so the strength of the absorption near the edge is uncertain. Where that absorption is strong, the index is uncertain too, even at long wavelengths. In a magnet one shift for all transitions is crude, and those within an ion's own shell, which colour many such crystals, are missing. If p, d or f levels of Ir form a band edge, spin–orbit coupling mixes them, which can brighten a weak or forbidden transition, though not one that parity forbids.", "The order of its spins splits polarisations that the given structure makes alike, so the spread of the onsets is unsure, and the birefringence may owe something to that order.", "HSE06 can hold up moments and open a false gap in a compound of a 4d or 5d metal that is really a metal, as many ruthenates and molybdates are.", "The remaining notes are on the crystal's structure and ground state.", "The ground state's band edges weren't searched for again with spin–orbit coupling, so its gap with that may be too wide.", "Without a U, the gap in r²SCAN of a compound with moments on an open d shell can be several times too narrow."]}, "run_times": {"this_property": ["HSE06 single point with band energies (60 atoms, 6 k-points, bands at 8 k-points, spin-polarised): 6.5 min on 32 vCPUs (Intel Xeon).", "r²SCAN single point with independent-particle optics (60 atoms, 72 k-points, 585 bands, k·p interpolation between the k-points, spin-polarised): 9.1 min on 16 vCPUs (Intel Xeon).", "r²SCAN single point with independent-particle optics (60 atoms, 72 k-points, 1 k-point for the optics, 189 empty bands, spin-polarised): 21 min on 16 vCPUs (Intel Xeon).", "Together these used 12 vCPU-hours."]}}